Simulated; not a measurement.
{"formula": "Sc3P2S", "space_group": "P-3m1", "property": "plasma frequency and Fermi velocity", "method": {"name": "r²SCAN", "program": "The DFT code and BoltzTraP2 26.3.1", "known_error": "In our tests on 28 metals, its plasma frequencies missed the measured ones by 13% in the median and were mostly too high, most of all in the magnets Fe and FeSn, at 1.7 and 2.6 times the measured."}, "notes": ["BoltzTraP2 interpolated the bands from 202 irreducible k-points. The sums over the Fermi surface are at 300 K, without spin–orbit coupling. The plasma frequency is Drude's, unscreened. All electrons are taken to have one mean free path λ, which isn't calculated. Correlations that make electrons heavier are left out."], "values": {"plasma_frequency_eV": 4.11, "rms_fermi_velocity_1e5_m_per_s": 7.04, "resistivity_times_mean_free_path_1e-16_ohm_m2": 21.1, "lowest_plasma_frequency_eV": 3.33, "highest_plasma_frequency_eV": 4.45, "resistivity_times_mean_free_path_along_best_axis_1e-16_ohm_m2": 18.1, "resistivity_times_mean_free_path_along_worst_axis_1e-16_ohm_m2": 31.6}, "structure": {"cell": {"a": 3.737, "c": 9.17}, "sites": [["Sc", "1a", 0, 0, 0], ["Sc", "2d", "1/3", "2/3", 0.3247], ["P", "2d", "1/3", "2/3", 0.832], ["S", "1b", 0, 0, 0.5]], "relaxed_in": "r²SCAN", "starting_structure": "a calculated one from the Open Quantum Materials Database"}, "ground_state": {"method": "r²SCAN", "program": "dft", "energy_above_hull_meV_per_atom": 11, "magnetic_order": "none"}, "notes_on_the_results": {"notes": ["The plasma frequency is 4.45 eV in the ab plane and 3.33 along c, with a root mean square of 4.11. On their own k-mesh, these sums have 0.24 states per eV and atom at the Fermi level.", "The resistivity times λ is 18.1 × 10⁻¹⁶ Ω m² in the ab plane and 31.6 along c, with a harmonic mean of 21.1.", "The remaining notes are on the crystal's structure and ground state.", "The crystal lies 11 meV per atom above another structure of this formula, one from OQMD in space group Immm."]}, "run_times": {"this_property": ["r²SCAN single point with band energies, 2 runs (6 atoms, 540 k-points): 10 s (bands at 78 k-points) and 13 s (bands at 202 k-points) on 4 vCPUs (AMD EPYC).", "r²SCAN single point with band energies (6 atoms, 540 k-points, bands at 320 k-points): 8 s on 16 vCPUs (AMD EPYC).", "BoltzTraP2, band interpolation and Boltzmann transport, 2 runs (6 atoms, 3 bands): 4 s (202 irreducible k-points) and 6 s (78 irreducible k-points) on 4 vCPUs (AMD EPYC).", "Together these used 4.3 vCPU-minutes."]}}